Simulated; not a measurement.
{"series": "The hops that limit the travel of guests between the sites in zinc-blende GaP, at the charge -1", "what_changes": "the guest", "about": "These values are gathered from the members' own records, and the series may have further members that aren't given here. A pair of members is compared in the methods that have both. The methods disagree on it if two put it in opposite orders, each by more than any stated margin, and it's otherwise too close to tell if one is within that margin. Signs are counted likewise. A percentage is null where the mean size is within the margin. Agreement between methods doesn't show that they're right.", "quantities": [{"quantity": "the migration volume, in Å³", "methods_and_checks": ["Plane-wave PAW DFT, from supercells' stresses, with each method on its own lattice. This kind missed its check against measurements. The main methods missed five measured migration volumes, all small, by 93% of their mean size on average. Only one was in a host with a gap, germanium, where r²SCAN has the right sign but over twice the size. No saddle's anisotropy was checked. A migration volume can depend on the supercell's size, mostly in oxides and Ge. In r²SCAN a larger supercell changed 13 of 77 migration volumes by over 10% and 0.5 Å³, with a median of 19% among those. Ten of them were among the 32 in oxides, and two among the five in Ge."], "members": [{"member": "an interstitial As", "note": "In its lowest form the added As has taken a site of P, and the lattice nearby has made room for the P that it ousted.", "r²SCAN": -0.7, "HSE06": -0.5, "PBEsol": -0.3}, {"member": "an interstitial Au", "r²SCAN": -1.8, "HSE06": -2.1, "PBEsol": -1.2}, {"member": "an interstitial B", "r²SCAN": 3.4, "HSE06": 3.5, "PBEsol": 4.2}, {"member": "an interstitial Cl", "r²SCAN": 1.3, "HSE06": 1.5, "PBEsol": 0.8}, {"member": "an interstitial F", "r²SCAN": 0.2, "HSE06": 0.3, "PBEsol": 0.3}, {"member": "an interstitial H", "r²SCAN": -0.4, "HSE06": -0.4, "PBEsol": 0.4}, {"member": "an interstitial N", "r²SCAN": 0.6, "HSE06": 1.0, "PBEsol": 1.5}, {"member": "an interstitial Sb", "note": "In its lowest form the added Sb has taken a site of P, and the lattice nearby has made room for the P that it ousted.", "r²SCAN": -2.5, "HSE06": -2.4, "PBEsol": -2.3}], "agreement": {"margin": 0.7, "all methods": {"on_each_member's_sign": {"agree": 4, "disagree": 0, "too_close_to_tell": 4}, "on_each_pair's_order": {"agree": 20, "disagree": 0, "too_close_to_tell": 8}}, "HSE06 against r²SCAN": {"on_each_member's_sign": {"agree": 4, "disagree": 0, "too_close_to_tell": 4}, "on_each_pair's_order": {"agree": 23, "disagree": 0, "too_close_to_tell": 5}, "mean_difference": 0.1, "mean_absolute_difference_as_percent_of_the_mean_size": 12.8, "mean_absolute_difference_in_changes_between_members_as_percent_of_their_mean_size": 10.1}, "PBEsol against r²SCAN": {"on_each_member's_sign": {"agree": 4, "disagree": 0, "too_close_to_tell": 4}, "on_each_pair's_order": {"agree": 20, "disagree": 0, "too_close_to_tell": 8}, "mean_difference": 0.413, "mean_absolute_difference_as_percent_of_the_mean_size": 39.4, "mean_absolute_difference_in_changes_between_members_as_percent_of_their_mean_size": 25.0}}}]}